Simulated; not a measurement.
{"formula": "PtSn2Bi2Se2", "space_group": "C2/m", "property": "optical response and colour of a metal", "method": {"name": "r²SCAN+rVV10", "program": "dft", "known_error": "In our tests on 21 metals, its reflectance near 633 nm missed the measured one by 4 percentage points in the median, but by 19 to 28 in copper, TiN and AuAl₂, and in an earlier test by 38 in VN."}, "notes": ["The spectrum is that of independent particles, without local fields or spin–orbit coupling. The free electrons' damping isn't calculated, but taken as 0.1 eV. The transitions between bands are smeared by 0.1 eV, and their lifetimes, which would smooth peaks and dips, are left out.", "A reflectance is a flat surface's at normal incidence, and the colour is that of its mirror reflection in daylight. They and ε are means over polarisations. The film is free-standing and has that mean ε, and the sunlight is AM1.5G. The sphere is far smaller than the wavelength, and a value for a range is a mean over photon energy.", "Local fields would change ε most for light polarised perpendicular to its layers.", "The lowest plasmon is taken as the first energy at which ε₁ rises through zero with an ε₂ under 2, or under 5 if that zero is sharp. The strongest peak of energy loss can lie far higher. Over 8 eV ε₁ often grazes zero, so the plasmon can be many eV wide, and another zero could have counted. Its energy hasn't been tested against measurement."], "structure": {"cell": {"a": 12.469, "b": 4.005, "c": 9.196, "beta": 124.51}, "sites": [["Pt", "2a", 0, 0, 0], ["Sn", "4i", 0.257, 0, 0.1547], ["Bi", "4i", 0.4508, 0, 0.7642], ["Se", "4i", 0.1704, 0, 0.6041]], "relaxed_in": "r²SCAN+rVV10", "starting_structure": "a calculated one from the Alexandria database"}, "values": {"unscreened_plasma_energy_of_free_electrons_eV": 3.33, "least_unscreened_plasma_energy_over_polarisations_eV": 2.16, "polarisation_of_plasmon_and_onset": "in the direction in which the crystal conducts best", "lowest_plasmon_eV": 15.94, "interband_onset_eV": null, "reflectance_percent": {"450 nm": 59, "550 nm": 55, "633 nm": 54, "650 nm": 53}, "permittivity_at_633_nm": {"ε1": 6.8, "ε2": 23}, "interband_ε2": {"0.5 eV": 40, "0.75 eV": 29, "1 eV": 17, "1.25 eV": 23, "1.5 eV": 23, "2 eV": 23, "3 eV": 18, "5 eV": 6.5}, "colour_CIELAB": {"L*": 79, "a*": 0, "b*": -3, "C*": 3}, "sunlight_absorbed_by_an_opaque_piece_percent": 46, "daylight_through_a_10_nm_film_percent": 19, "width_of_hyperbolic_range_eV": 0.0, "absorption_of_a_small_sphere_in_water_um2_per_um3": {"400 to 700 nm": 10, "700 to 1350 nm": 4.8}, "mean_interband_ε2_from_800_to_2500_nm": 25}, "ground_state": {"method": "r²SCAN+rVV10", "program": "dft", "energy_above_hull_meV_per_atom": 112, "magnetic_order": "none"}, "notes_on_the_results": {"notes": ["The free electrons' plasma energy is 3.33 eV (4.0 along b, 3.6 perpendicular to the bc plane and 2.2 along c). The plasmon is given for light polarised in the direction in which the crystal conducts best. That polarisation's ε₁ first rises through zero at 1.15 eV, but with an ε₂ of 11 that is too damped to count as a plasmon. The lowest zero that is sharp, or has little loss, is the plasmon at 15.94 eV.", "Up to 8 eV, the mean ε₂ of the transitions between bands has a local peak of 24 at 1.8 eV. For light polarised in the direction in which the crystal conducts best, the ε₂ of the transitions between bands is already over 1 at 0.3 eV, the lowest energy that is looked at, so no onset is given. A clear window, in which it stays under 1 just above the plasmon, is looked for only where the plasmon lies under 5 eV.", "At 633 nm, by axis, ε is −7.8 + 33i at 22° from a, 14 + 19i along b and 15 + 18i at 12° from c. Depending on the polarisation, the reflectance runs from 47 to 66%, a contrast of 18 points by the unrounded values.", "Between 0.5 and 5 eV, a small sphere of it in water absorbs with its most prominent peak at 1.11 eV, where its cross-section for each volume is 5.7 μm² per μm³ and ε is −2.8 + 10i for the polarisation that absorbs most. By 5 eV that cross-section has risen further, to 88. The sphere's plasmon needs ε₁ near −3.5 and a small ε₂.", "From 1.69 eV to 3.01 eV, ε₁ is negative for one polarisation and positive for another, and that is the widest of several such stretches. But to count as hyperbolic it has to be larger in size than ε₂ in both, and no such range is 0.05 eV wide. Within that stretch it comes nearest at 2.50 eV, where ε is −11 + 23i at 21° from a and 10 + 22i at 14° from c.", "The remaining notes are on the crystal's structure and ground state.", "Spin–orbit coupling takes the ground state's density of states at the Fermi level from 0.42 to 0.56 per eV per atom."]}, "run_times": {"this_property": ["r²SCAN+rVV10 single point with independent-particle optics (7 atoms, 375 k-points, 113 bands, k·p interpolation between the k-points): 33 s on 16 vCPUs (AMD EPYC)."]}}